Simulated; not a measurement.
{"what": "Modifying a surface, as before an etch: added HF, on bare 4H-SiC(11-20)", "coverage": "8 HF molecules in the cell, which is 7.5 per nm², or 4 for each (1×1) cell of the unreconstructed face", "series": "The coverage changes, through 1, 4, 8, 12 and 16 in the cell.", "method": "Plane-wave PAW DFT in our DFT code, with a smooth cutoff centred on 570 eV, a Γ-centred 3×3 mesh, a dipole correction, and Gaussian smearing of 0.02 eV, extrapolated to zero. Slabs and gases were relaxed in r²SCAN+rVV10. RPBE, rev-vdW-DF2 and HSE06 are single points on the r²SCAN+rVV10 structures and lattice, and of those only rev-vdW-DF2 has dispersion. The cell keeps the untreated lattice, so a modified layer can be strained. Energies have no zero-point, thermal or spin–orbit terms, and none is a barrier. Each slab's energy had a search for lower electronic states, spin-polarised ones included (a lighter one in HSE06). Each gas is the lowest of a few shapes, in each functional's own lowest spin, which needn't be the measured ground state.", "starting_surface": "C₅₆Si₅₆, over 107.2 Å². The slab was cut from the bulk crystal, with 7 atomic layers and a bare, relaxed back. The lowest 3 are held. The best arrangements from annealing with the learned potential PET-MAD-S were at most 0.01 eV lower in DFT.", "search": "Basin hopping with short anneals, on the learned potentials PET-MAD-XS and PET-MAD-S (1.6), which have no spin, tried 19,781 structures, with the added atoms on the surface, in its bonds and beneath it. The lowest structures at a neighbouring coverage (after a further search) and with other added elements were also tried here, first on a learned potential. The surface's own atoms could move, but none was added or lost. A structure didn't count if a molecule had come off (but for a hydride that hydrogen bonds hold), if two like added atoms had bonded, if one lay among the held atoms, or if it stood over 6 Å above the starting top. DFT calculated 16 of them and relaxed 2, with PET-MAD-S choosing the optimiser's steps. The lowest in this cell needn't be the real surface's form, nor one that it can reach.", "known_errors": "This kind's check against measurements passed for structures, and missed for energies and levels. In r²SCAN+rVV10, 25 bond lengths of adatoms on metals, Si and Ge were off by a mean 1.3% (0.03 Å), and the commonest site was right in all 30 layers, though for I on Ni(100) the lowest structure was a rebuilt one, and not the measured overlayer. It overbound H, O, Cl and I on metals by a mean 12% of the bond to the free atom (0.41 eV in 14 cases, against a mark of 8%), and by 28% in the four with a halogen. On those 14, rev-vdW-DF2 erred by 12% and RPBE by 5%. They take the lowest calculated coverage, which can be below the measured one. In r²SCAN+rVV10, eight changes of a work function, ionisation energy or electron affinity were off by a mean 38% (0.51 eV, against a mark of 25%), and 11 of 12 measured signs were right. The largest error was 87% (2.6 eV), for O on diamond, where the search found a rebuilt layer that the real surface needn't have. No binding energy was checked on a semiconductor. Against nine measured enthalpies of reactions among main-group gases, the bare electronic energies were off by a mean 2% (0.16 eV) in r²SCAN+rVV10, 8% in RPBE, 5% in rev-vdW-DF2 and 2% in HSE06. Against four of tungsten's fluorides, which also lack spin–orbit coupling, r²SCAN+rVV10 overbound by a mean 7% (0.9 eV). Removal energies haven't been checked against measurements, and aren't etch rates. They can jump by several eV between coverages, with how well the hole heals. Of about 1,600 whose remaining atoms another calculation also reached, a fifth were over 10% lower with the rest in its lowest known form. RPBE's removal energies can be far below the others'. In one test each on Si, TiN and HfO₂, relaxing the slabs in RPBE at its own volume raised them by 1, 5 and 19% (up to 0.65 eV), which closed under a fifth of that difference. A second search, twice as hard and from another seed, ended over 0.05 eV a cell above or below the first in 3 of 78 plain overlayers, and in 33 of 76 rebuilt layers. Those 33 differed by a median 3% of the mean reaction energy (0.04 eV), and four by over 10%. On the same structures and one k-point, VASP differed from our DFT code by a mean 0.7% in both 173 reaction energies (0.01 eV) and 100 removal energies (0.03 eV).", "lowest_structure_in_r²SCAN+rVV10": "The added atoms lie on the surface, and break none of its back bonds. Still whole: 0 of the 8 HF.", "reaction_energies_eV (negative is downhill)": [{"reaction": "HF(g) → HF(surface, split or whole)", "mean_from_the_starting_surface": {"r²SCAN+rVV10": -4.1, "RPBE": -3.4, "rev-vdW-DF2": -3.8, "HSE06": -3.86}, "methods_on_its_sign": "they agree", "mean_from_4_to_8_in_the_cell": {"r²SCAN+rVV10": -4.09, "RPBE": -3.36, "rev-vdW-DF2": -3.77, "HSE06": -3.85}}], "taking_off_an_atom": {"about": "The energy to take one atom of the surface into the gas, alone or with ligands from within 5 Å. PET-MAD-S ranked up to 12 unlike atoms that have enough within that reach, mostly with only their own and the nearest others, and DFT relaxed what the easiest of those left behind. That had no further search, so each value is an upper bound on its reaction's energy in this cell. A lone atom was taken from a modified site. Bonds and moves are net changes, since a like atom can drop into the hole. Only these products were tried.", "from_this_surface": [{"leaves_as": "SiF(g)", "its_unpaired_electrons_in_r²SCAN+rVV10": 1, "energy_eV": {"r²SCAN+rVV10": 9.42, "RPBE": 7.77, "rev-vdW-DF2": 8.71, "HSE06": 9.05}, "methods_on_the_sign": "they agree", "bonds_cut": {"C–Si": 3}, "net_bonds_gained_by_the_rest": {"C–C": 1}, "its_ligands": "It had 1 of its 1 ligand already.", "atoms_tried": 4, "largest_move_of_the_rest_Å": 1.52}, {"leaves_as": "SiF₄(g)", "its_unpaired_electrons_in_r²SCAN+rVV10": 0, "energy_eV": {"r²SCAN+rVV10": 9.96, "RPBE": 8.21, "rev-vdW-DF2": 9.42, "HSE06": 9.6}, "methods_on_the_sign": "they agree", "bonds_cut": {"C–Si": 3, "Si–F": 3}, "its_ligands": "It had 1 of its 4 ligands, and took 3 from other atoms.", "atoms_tried": 4, "largest_move_of_the_rest_Å": 1.11}, {"leaves_as": "CF₄(g)", "its_unpaired_electrons_in_r²SCAN+rVV10": 0, "energy_eV": {"r²SCAN+rVV10": 14.11, "RPBE": 11.92, "rev-vdW-DF2": 13.23, "HSE06": 13.26}, "methods_on_the_sign": "they agree", "bonds_cut": {"Si–F": 4, "C–Si": 3, "C–H": 1}, "net_bonds_gained_by_the_rest": {"Si–Si": 2, "Si–H": 1}, "its_ligands": "It had none of its 4 ligands, and took 4 from other atoms.", "atoms_tried": 2, "largest_move_of_the_rest_Å": 2.32}], "from_the_starting_surface": [{"leaves_as": "Si(g)", "its_unpaired_electrons_in_r²SCAN+rVV10": 2, "energy_eV": {"r²SCAN+rVV10": 7.31, "RPBE": 6.17, "rev-vdW-DF2": 6.78, "HSE06": 7.17}, "methods_on_the_sign": "they agree", "bonds_cut": {"C–Si": 3}, "net_bonds_gained_by_the_rest": {"C–C": 2, "C–Si": -2}, "atoms_tried": 3, "largest_move_of_the_rest_Å": 2.42, "with_the_rest_in_its_lowest_known_form": {"about": "Another calculation reached a lower structure of the remaining atoms, by taking SiS off the surface with added S (1 in the cell). Getting there from this one may take several hops, which weren't calculated.", "energy_eV": {"r²SCAN+rVV10": 7.08, "RPBE": 5.91, "rev-vdW-DF2": 6.54, "HSE06": 6.98}}}]}, "the_modified_layer": {"about": "All in r²SCAN+rVV10, as means over each group. For the surface's own atoms, two numbers are the values before and after the modification. Bonds are judged by distance. A back bond joins two of the starting surface's atoms, other than H and terminal groups, and counts as broken once it's 25% longer or another atom has gone into it. ICOHP (more negative for a stronger covalent bond, and not a bond energy) and the bond order ICOBI come from our DFT code's own, still provisional projection, and compare only between bonds of the same elements. Bader's charges are left out where their basins are in doubt. Löwdin's depend on the projection, and show only trends.", "added_atoms": [{"atoms": "8 F, bonded to 1 Si", "height_over_those_Å": 1.33, "Bader_charge_e": -0.88, "Löwdin_charge_e": -0.48, "F–Si": {"length_Å": 1.606, "ICOHP_eV": -8.61, "ICOBI": 0.65}}, {"atoms": "8 H, bonded to 1 C", "height_over_those_Å": 0.9, "Bader_charge_e": 0.09, "Löwdin_charge_e": 0.24, "H–C": {"length_Å": 1.097, "ICOHP_eV": -8.05, "ICOBI": 0.88}}], "lowest_and_highest_added_atom_over_the_starting_top_Å": [0.83, 1.27], "mean_distance_to_the_nearest_like_added_atom_Å": {"F": 3.11, "H": 3.05}, "the_surface's_atoms": [{"atoms": "8 C, bonded to 1 H of the added atoms", "rise_Å": -0.02, "Bader_charge_e": [-2.76, -2.26], "change_of_Löwdin_charge_e": 0.03, "back_bonds_an_atom": {"before": 3.0, "kept": 3.0}, "kept_back_bonds": {"to": "Si", "length_Å": [1.793, 1.858], "ICOHP_eV": [-8.61, -7.47], "ICOBI": [1.032, 0.835]}}, {"atoms": "8 Si, bonded to 1 F of the added atoms", "rise_Å": 0.19, "Bader_charge_e": [2.75, 3.05], "change_of_Löwdin_charge_e": 0.25, "back_bonds_an_atom": {"before": 3.0, "kept": 3.0}, "kept_back_bonds": {"to": "C", "length_Å": [1.792, 1.855], "ICOHP_eV": [-8.54, -7.45], "ICOBI": [1.036, 0.828]}}], "broken_back_bonds_in_the_cell": 0}, "levels_eV": {"about": "The edges are the highest filled and lowest empty levels on the mesh, from the vacuum over the top face. The whole slab's are often states of its untreated back, so the upper half's take only levels with a third or more of their weight above about the starting slab's middle, and can jump by 1 eV or more as a level crosses that share. They are a thin slab's, which may be surface states, and aren't the bulk's ionisation energy or electron affinity.", "edges": {"r²SCAN+rVV10": {"before": {"whole_slab": [-5.64, -4.63], "upper_half": [-5.64, -4.63]}, "after": {"whole_slab": [-6.16, -4.85], "upper_half": [-6.82, -3.36]}}, "HSE06": {"before": {"whole_slab": [-5.95, -4.39], "upper_half": [-5.95, -4.39]}, "after": {"whole_slab": [-6.63, -4.75], "upper_half": [-7.31, -3.25]}}}, "rise_of_the_vacuum_level_over_the_held_atoms'_potential": {"r²SCAN+rVV10": 0.37, "RPBE": 0.4, "rev-vdW-DF2": 0.35, "HSE06": 0.52}}, "other_structures": {"others_that_r²SCAN+rVV10_relaxed_to_within_0.01_to_0.2_eV_a_cell": 0, "some_with_other_sites_or_bonds (which needn't be the next lowest)": [{"r²SCAN+rVV10_energy_above_this_one_eV_a_cell": 1.85, "added_atoms": "8 F bonded to 1 Si; 7 H bonded to 1 C; 1 H bonded to 1 C, with at least one of those over 0.6 Å above it. Broken bonds of the surface's own: 0."}]}, "structure": {"about": "Relaxed in r²SCAN+rVV10, in Cartesian Å, and without its 64 deepest atoms.", "cell": [[10.652, 0.0, 0.0], [0.0, 10.068, 0.0], [0.0, 0.0, 29.0]], "added": ["F 7.83 8.00 12.56", "F 2.50 8.00 12.56", "F 2.83 2.97 12.56", "F 8.15 2.97 12.56", "F 0.72 0.48 12.55", "F 9.93 5.52 12.55", "F 4.61 5.52 12.55", "F 6.05 0.48 12.55", "H 7.58 5.31 12.13", "H 2.25 5.31 12.13", "H 3.08 0.27 12.13", "H 8.41 0.27 12.13", "H 4.84 7.85 12.12", "H 10.17 7.85 12.12", "H 5.82 2.81 12.12", "H 0.49 2.81 12.12"], "others": ["Si 7.08 7.52 11.23", "Si 1.75 7.52 11.23", "Si 3.58 2.48 11.23", "Si 8.90 2.48 11.23", "C 7.07 5.66 11.22", "C 1.75 5.66 11.22", "C 3.58 0.63 11.22", "C 8.91 0.63 11.22", "Si 5.35 5.01 11.22", "Si 0.02 5.01 11.22", "Si 5.31 10.04 11.22", "Si 10.64 10.04 11.22", "C 5.36 8.20 11.22", "C 0.04 8.20 11.22", "C 5.30 3.16 11.22", "C 10.62 3.16 11.22", "C 2.66 8.17 9.73", "C 7.99 8.17 9.73", "C 2.67 3.14 9.73", "C 7.99 3.14 9.73", "Si 2.66 10.05 9.72", "Si 2.67 5.02 9.72", "Si 8.00 5.02 9.72", "Si 7.99 10.05 9.72", "C 9.76 5.65 9.72", "C 4.44 5.65 9.72", "C 6.22 0.62 9.72", "C 0.89 0.62 9.72", "Si 4.44 7.54 9.72", "Si 9.76 7.54 9.72", "Si 0.89 2.50 9.72", "Si 6.22 2.50 9.72", "C 1.78 5.65 8.19", "C 7.11 5.65 8.19", "C 3.55 0.61 8.19", "C 8.88 0.61 8.19", "Si 1.78 7.54 8.18", "Si 3.55 2.50 8.18", "Si 7.10 7.54 8.18", "Si 8.88 2.50 8.18", "Si 0.01 5.02 8.18", "Si 10.65 10.06 8.18", "Si 5.32 10.06 8.18", "Si 5.33 5.02 8.18", "C 0.00 8.17 8.18", "C 0.00 3.14 8.18", "C 5.33 8.17 8.18", "C 5.33 3.14 8.18"]}, "run_times": ["r²SCAN+rVV10 relaxation of the starting surface in our DFT code, with other functionals' single points (112 atoms): 855 s on 16 vCPUs (Intel Xeon).", "r²SCAN+rVV10 relaxations of a gas in our DFT code, with other functionals' single points, 5 runs (1 to 5 atoms): 69 to 1,851 s each on 8 vCPUs (AMD EPYC).", "relaxations with the treatment undone, on the learned potential PET-MAD-S (1.6): 26 s on 16 vCPUs (Intel Xeon).", "r²SCAN+rVV10 relaxations of the surfaces that products leave behind, in our DFT code, with other functionals' single points, 2 runs (111 to 123 atoms): 4,092 to 9,259 s each on 16 vCPUs (Intel Xeon).", "HSE06 single points in our DFT code, from r²SCAN+rVV10's states, 2 runs (112 to 128 atoms): 55 to 110 s each on one H100.", "basin hopping on the learned potentials PET-MAD-XS and PET-MAD-S (1.6), 3 runs (128 atoms): 3,427 to 5,520 s each on 16 vCPUs (AMD EPYC).", "r²SCAN+rVV10 relaxations of a coverage's candidates in our DFT code, with other functionals' single points (128 atoms): 3,562 s on 16 vCPUs (Intel Xeon).", "relaxations with a learned potential, and not DFT, 3 runs (128 atoms): 1 s each on one shared H100.", "a look for atoms to remove, on the learned potential PET-MAD-S (1.6): 48 s on 16 vCPUs (AMD EPYC 9755)."]}